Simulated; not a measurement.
{"formula": "BaCaRu2Ge2", "space_group": "P4mm", "property": "plasma frequency and Fermi velocity", "method": {"name": "r²SCAN", "program": "The DFT code and BoltzTraP2 26.3.1", "known_error": "In our tests on 28 metals, its plasma frequencies missed the measured ones by 13% in the median and were mostly too high, most of all in the magnets Fe and FeSn, at 1.7 and 2.6 times the measured."}, "notes": ["BoltzTraP2 interpolated the bands from 147 irreducible k-points. The sums over the Fermi surface are at 300 K, without spin–orbit coupling. The plasma frequency is Drude's, unscreened. All electrons are taken to have one mean free path λ, which isn't calculated. Correlations that make electrons heavier are left out."], "values": {"plasma_frequency_eV": 1.9, "rms_fermi_velocity_1e5_m_per_s": 2.76, "resistivity_times_mean_free_path_1e-16_ohm_m2": 40.0, "lowest_plasma_frequency_eV": 1.85, "highest_plasma_frequency_eV": 1.92, "resistivity_times_mean_free_path_along_best_axis_1e-16_ohm_m2": 38.6, "resistivity_times_mean_free_path_along_worst_axis_1e-16_ohm_m2": 40.8}, "structure": {"cell": {"a": 4.379, "c": 7.388}, "sites": [["Ba", "1a", 0, 0, 0], ["Ca", "1b", 0.5, 0.5, 0.388], ["Ru", "2c", 0.5, 0, 0.6609], ["Ge", "1a", 0, 0, 0.507], ["Ge", "1b", 0.5, 0.5, 0.8218]], "relaxed_in": "r²SCAN", "starting_structure": "a calculated one from the Open Quantum Materials Database"}, "ground_state": {"method": "r²SCAN", "program": "dft", "energy_above_hull_meV_per_atom": 21, "magnetic_order": "none"}, "notes_on_the_results": {"notes": ["The plasma frequency is 1.92 eV in the ab plane and 1.85 along c, with a root mean square of 1.90. On their own k-mesh, these sums have 0.43 states per eV and atom at the Fermi level.", "The resistivity times λ is 40.8 × 10⁻¹⁶ Ω m² in the ab plane and 38.6 along c, with a harmonic mean of 40.0."]}, "run_times": {"this_property": ["r²SCAN single point with band energies, 2 runs (6 atoms, 300 k-points): 21 s (bands at 147 k-points) and 22 s (bands at 65 k-points) on 4 vCPUs (AMD EPYC).", "r²SCAN single point with band energies (6 atoms, 300 k-points, bands at 320 k-points): 14 s on 16 vCPUs (AMD EPYC).", "BoltzTraP2, band interpolation and Boltzmann transport, 2 runs (6 atoms, 6 bands): 2 s (65 irreducible k-points) and 2 s (147 irreducible k-points) on 4 vCPUs (AMD EPYC).", "Together these used 6.9 vCPU-minutes."]}}